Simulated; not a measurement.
{"formula": "TiCoSi", "space_group": "Pnma", "property": "dilute substitutional solute", "of": {"solute": "Sn"}, "method": {"name": "r²SCAN supercell, relaxed in a fixed cell and corrected for its strain", "program": "dft", "known_error": "In pure non-magnetic metals, plain r²SCAN missed 22 measured heats of solution by 0.13 eV on average and up to 0.5, 32 changes of volume by 0.6 Å³ and up to 3.8, with transition metals' the worst, and 18 bindings with a vacancy by 0.07 eV and up to 0.2, and all three heats at saturation were 0.3 to 0.7 eV too high; no compound was checked; no magnet was checked in this functional."}, "notes": ["One atom of Sn took the place of one of Si or Ti or Co in a ferromagnetic supercell of 72 atoms that repeats every 9.9 Å, and the atoms were relaxed in the fixed cell. Each of three unlike sites was calculated.", "The remaining notes are on the crystal's structure and ground state.", "r²SCAN can give a metal moments that are too large, or that the real one lacks, and can choose the wrong order."], "caution": "The crystal's structure or ground state is in some doubt; see the notes after the results.", "structure": {"cell": {"a": 6.064, "b": 3.732, "c": 6.822}, "sites": [["Ti", "4c", 0.0109, 0.25, 0.1922], ["Co", "4c", 0.1498, 0.25, 0.5626], ["Si", "4c", 0.276, 0.25, 0.8856]], "relaxed_in": "r²SCAN", "starting_structure": "a calculated one from the Materials Project"}, "values": {"replaces": "Si", "heat_of_solution_from_its_element_eV": 0.86, "chemical_potential_of_the_replaced_atom_for_that_heat_from_its_element_eV": -1.37, "heat_of_solution_at_saturation_eV": 1.16, "change_of_volume_Å3_per_solute_atom": 10.3}, "ground_state": {"method": "r²SCAN", "program": "dft", "energy_above_hull_meV_per_atom": 0, "magnetic_order": "ferromagnetic"}, "notes_on_the_results": {"notes": ["Its heat of solution on Si is 0.86 eV, counted from grey Sn (space group Fd-3m). That is for the growth of the host that favours the solute most, with a chemical potential, counted from the element at 0 K, of −1.37 eV for Si, in equilibrium with solid Co₂TiSi from the Materials Project and solid Ti₅Si₃ from the Materials Project. The heat would be 1.82 eV on Ti and 2.20 eV on Co, in the growth that favours each. So those differences needn't be site preferences. The Sn prefers the site of Si to that of Co by 1.58 eV where the host is grown poorest in Si, the site of Si to that of Ti by 0.08 eV where it is poorest in Ti, and the site of Si to that of Ti by 0.49 eV where it is poorest in Co. At saturation the heat on Si is 1.16 eV, with chemical potentials, counted from the elements at 0 K, of −0.01 eV for Sn and −1.09 eV for Si, in equilibrium with solid Co₂TiSi from the Materials Project, solid Ti₂Sn₃ from the Materials Project and solid Ti₅Sn₃Si (structure by analogy). That heat depends on how stable solid Ti₅Sn₃Si really is, for which only a predicted structure was used. The higher the heat at saturation, the less dissolves. r²SCAN puts grey tin about 0.1 eV too low beside the metal, which raises a heat that is counted from it.", "With the Sn on Si, relaxing moves the nearest atoms: 4 Co by 0.15 Å outwards; 5 Ti by 0.13 Å outwards on average. The Sn ends 0.07 Å off the site, and as nearest neighbours has 4 Co at 2.43 to 2.50 Å and 5 Ti at 2.71 to 2.76 Å. By the cell's stress and the host's bulk modulus, each atom of Sn would swell the crystal by 10.3 Å³, or 80% of a mean atom's volume. For the fixed cell's strain, 0.04 eV has been taken off its energy there. For a large misfit, larger cells changed the heats by up to 0.2 eV in our three tests, and may change them by more. The Sn has next to no moment. It changes the crystal's net moment by −0.92 μB.", "On Ti the Sn would change the volume by +4.1 Å³, and has 5 Si at 2.70 to 2.75 Å, 6 Co at 2.72 to 2.85 Å and 4 Ti at 3.14 to 3.18 Å. On Co it would change the volume by +11.2 Å³, and has 4 Si at 2.51 to 2.58 Å, 2 Co at 2.74 Å and 6 Ti at 2.80 to 2.89 Å.", "No site between the atoms was calculated. Each cell was relaxed again after the Sn had been pushed 0.3 Å off its place, so that no symmetry could hold it. That gained no more than 0.02 eV. A lower form may still have been missed. Zero-point motion and the entropy of vibrations are left out.", "The remaining notes are on the crystal's structure and ground state.", "Learned potentials relaxed some other structures of this formula and put them higher, and DFT didn't calculate them, so one may still be lower."]}, "run_times": {"this_property": ["Choice of a supercell: 3 s on 16 vCPUs (AMD EPYC).", "r²SCAN single point (12 atoms, 960 k-points, spin-polarised): 2.3 min on 4 vCPUs (AMD EPYC).", "r²SCAN single point, 5 runs (spin-polarised): from 45 s (12 atoms, 960 k-points) to 14 min (72 atoms, 160 k-points) on 16 vCPUs (AMD EPYC), summing to 42 min.", "r²SCAN relaxation in a fixed cell, 9 runs (72 atoms, 18 k-points, spin-polarised): from 2.7 min (4 steps) to 4.0 min (7 steps) on 16 vCPUs (AMD EPYC), summing to 29 min.", "Together these used 19 vCPU-hours.", "Its runs, timed or not, include those on the perfect crystal, but not any shared ones behind its elements' energies and its competing phases."]}}